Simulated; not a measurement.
{"series": "the band offsets of Si₀.₇₅Ge₀.₂₅ on Si(001) and of stacks of the same bonding, by the lattice in the plane", "what_changes": "the lattice in the plane", "about": "These values are gathered from the members' own records, and the series may have further members that aren't given here. A pair of members is compared in the methods that have both. The methods disagree on it if two put it in opposite orders, each by more than any stated margin, and it's otherwise too close to tell if one is within that margin. Signs are counted likewise. A percentage is null where the mean size is within the margin. Agreement between methods doesn't show that they're right.", "quantities": [{"quantity": "the barrier for holes at interface 1, in eV", "methods_and_checks": ["Plane-wave PAW DFT, with waves that fade out about a cutoff of 510 eV and end at 561, the one k-point (¼, ¼, ¼) and 0.01 eV of Gaussian smearing. The meta-GGA r²SCAN and the screened hybrid HSE06 each relaxed all the atoms, at a fixed lattice. A layer's band edges are calculated apart, in the same functional on a k-mesh, and lined up by the potential at its inner atoms. They are the bulk material's, and lack a thin layer's confinement, though a monolayer's are those of the lone sheet. A crystal's have r²SCAN's shift from spin–orbit coupling, which nothing else has, and a glass's lie in the tails of its bands. Against 7 measured valence offsets of heterojunctions, HSE06 was 0.12 eV off on average (23% of their size). That missed our marks, but beat predicting no change between like cases."], "members": [{"member": "silicon's (from Si₀.₇₅Ge₀.₂₅ into Si)", "note": "This stack's HSE06 barrier for holes from Si₀.₇₅Ge₀.₂₅ into Si, as a mean over its interfaces, is 0.04 eV (21%) over the median of 4 laboratories' measurements.", "HSE06": 0.26, "HISS": 0.28, "TASK": 0.25, "r²SCAN": 0.24}, {"member": "the alloy's (from Si₀.₇₅Ge₀.₂₅ into Si)", "HSE06": 0.16, "HISS": 0.18, "TASK": 0.14, "r²SCAN": 0.14}], "agreement": {"margin": 0.05, "HISS against HSE06": {"on_each_member's_sign": {"agree": 2, "disagree": 0}, "on_each_pair's_order": {"agree": 1, "disagree": 0}, "mean_difference": 0.02, "mean_absolute_difference_as_percent_of_the_mean_size": 9.5, "mean_absolute_difference_in_changes_between_members_as_percent_of_their_mean_size": 0.0}, "TASK against HSE06": {"on_each_member's_sign": {"agree": 2, "disagree": 0}, "on_each_pair's_order": {"agree": 1, "disagree": 0}, "mean_difference": -0.015, "mean_absolute_difference_as_percent_of_the_mean_size": 7.1, "mean_absolute_difference_in_changes_between_members_as_percent_of_their_mean_size": 10.0}, "r²SCAN against HSE06": {"on_each_member's_sign": {"agree": 2, "disagree": 0}, "on_each_pair's_order": {"agree": 1, "disagree": 0}, "mean_difference": -0.02, "mean_absolute_difference_as_percent_of_the_mean_size": 9.5, "mean_absolute_difference_in_changes_between_members_as_percent_of_their_mean_size": 0.0}}}, {"quantity": "the barrier for electrons at interface 1, in eV", "methods_and_checks": ["Plane-wave PAW DFT, with waves that fade out about a cutoff of 510 eV and end at 561, the one k-point (¼, ¼, ¼) and 0.01 eV of Gaussian smearing. The meta-GGA r²SCAN and the screened hybrid HSE06 each relaxed all the atoms, at a fixed lattice. A layer's band edges are calculated apart, in the same functional on a k-mesh, and lined up by the potential at its inner atoms. They are the bulk material's, and lack a thin layer's confinement, though a monolayer's are those of the lone sheet. A crystal's have r²SCAN's shift from spin–orbit coupling, which nothing else has, and a glass's lie in the tails of its bands. Against 7 measured valence offsets of heterojunctions, HSE06 was 0.12 eV off on average (23% of their size). That missed our marks, but beat predicting no change between like cases."], "members": [{"member": "silicon's (from Si₀.₇₅Ge₀.₂₅ into Si)", "HSE06": -0.05, "HISS": -0.05, "TASK": -0.08, "r²SCAN": -0.05}, {"member": "the alloy's (from Si₀.₇₅Ge₀.₂₅ into Si)", "HSE06": -0.19, "HISS": -0.2, "TASK": -0.23, "r²SCAN": -0.2}], "agreement": {"margin": 0.05, "HISS against HSE06": {"on_each_member's_sign": {"agree": 1, "disagree": 0, "too_close_to_tell": 1}, "on_each_pair's_order": {"agree": 1, "disagree": 0}, "mean_difference": -0.005, "mean_absolute_difference_as_percent_of_the_mean_size": 4.2, "mean_absolute_difference_in_changes_between_members_as_percent_of_their_mean_size": 7.1}, "TASK against HSE06": {"on_each_member's_sign": {"agree": 1, "disagree": 0, "too_close_to_tell": 1}, "on_each_pair's_order": {"agree": 1, "disagree": 0}, "mean_difference": -0.035, "mean_absolute_difference_as_percent_of_the_mean_size": 29.2, "mean_absolute_difference_in_changes_between_members_as_percent_of_their_mean_size": 7.1}, "r²SCAN against HSE06": {"on_each_member's_sign": {"agree": 1, "disagree": 0, "too_close_to_tell": 1}, "on_each_pair's_order": {"agree": 1, "disagree": 0}, "mean_difference": -0.005, "mean_absolute_difference_as_percent_of_the_mean_size": 4.2, "mean_absolute_difference_in_changes_between_members_as_percent_of_their_mean_size": 7.1}}}, {"quantity": "the barrier for holes at interface 2, in eV", "methods_and_checks": ["Plane-wave PAW DFT, with waves that fade out about a cutoff of 510 eV and end at 561, the one k-point (¼, ¼, ¼) and 0.01 eV of Gaussian smearing. The meta-GGA r²SCAN and the screened hybrid HSE06 each relaxed all the atoms, at a fixed lattice. A layer's band edges are calculated apart, in the same functional on a k-mesh, and lined up by the potential at its inner atoms. They are the bulk material's, and lack a thin layer's confinement, though a monolayer's are those of the lone sheet. A crystal's have r²SCAN's shift from spin–orbit coupling, which nothing else has, and a glass's lie in the tails of its bands. Against 7 measured valence offsets of heterojunctions, HSE06 was 0.12 eV off on average (23% of their size). That missed our marks, but beat predicting no change between like cases."], "members": [{"member": "silicon's (from Si₀.₇₅Ge₀.₂₅ into Si)", "note": "This stack's HSE06 barrier for holes from Si₀.₇₅Ge₀.₂₅ into Si, as a mean over its interfaces, is 0.04 eV (21%) over the median of 4 laboratories' measurements.", "HSE06": 0.26, "HISS": 0.28, "TASK": 0.24, "r²SCAN": 0.24}, {"member": "the alloy's (from Si₀.₇₅Ge₀.₂₅ into Si)", "HSE06": 0.16, "HISS": 0.18, "TASK": 0.13, "r²SCAN": 0.14}], "agreement": {"margin": 0.05, "HISS against HSE06": {"on_each_member's_sign": {"agree": 2, "disagree": 0}, "on_each_pair's_order": {"agree": 1, "disagree": 0}, "mean_difference": 0.02, "mean_absolute_difference_as_percent_of_the_mean_size": 9.5, "mean_absolute_difference_in_changes_between_members_as_percent_of_their_mean_size": 0.0}, "TASK against HSE06": {"on_each_member's_sign": {"agree": 2, "disagree": 0}, "on_each_pair's_order": {"agree": 1, "disagree": 0}, "mean_difference": -0.025, "mean_absolute_difference_as_percent_of_the_mean_size": 11.9, "mean_absolute_difference_in_changes_between_members_as_percent_of_their_mean_size": 10.0}, "r²SCAN against HSE06": {"on_each_member's_sign": {"agree": 2, "disagree": 0}, "on_each_pair's_order": {"agree": 1, "disagree": 0}, "mean_difference": -0.02, "mean_absolute_difference_as_percent_of_the_mean_size": 9.5, "mean_absolute_difference_in_changes_between_members_as_percent_of_their_mean_size": 0.0}}}, {"quantity": "the barrier for electrons at interface 2, in eV", "methods_and_checks": ["Plane-wave PAW DFT, with waves that fade out about a cutoff of 510 eV and end at 561, the one k-point (¼, ¼, ¼) and 0.01 eV of Gaussian smearing. The meta-GGA r²SCAN and the screened hybrid HSE06 each relaxed all the atoms, at a fixed lattice. A layer's band edges are calculated apart, in the same functional on a k-mesh, and lined up by the potential at its inner atoms. They are the bulk material's, and lack a thin layer's confinement, though a monolayer's are those of the lone sheet. A crystal's have r²SCAN's shift from spin–orbit coupling, which nothing else has, and a glass's lie in the tails of its bands. Against 7 measured valence offsets of heterojunctions, HSE06 was 0.12 eV off on average (23% of their size). That missed our marks, but beat predicting no change between like cases."], "members": [{"member": "silicon's (from Si₀.₇₅Ge₀.₂₅ into Si)", "HSE06": -0.04, "HISS": -0.04, "TASK": -0.07, "r²SCAN": -0.05}, {"member": "the alloy's (from Si₀.₇₅Ge₀.₂₅ into Si)", "HSE06": -0.19, "HISS": -0.19, "TASK": -0.22, "r²SCAN": -0.19}], "agreement": {"margin": 0.05, "HISS against HSE06": {"on_each_member's_sign": {"agree": 1, "disagree": 0, "too_close_to_tell": 1}, "on_each_pair's_order": {"agree": 1, "disagree": 0}, "mean_difference": 0.0, "mean_absolute_difference_as_percent_of_the_mean_size": 0.0, "mean_absolute_difference_in_changes_between_members_as_percent_of_their_mean_size": 0.0}, "TASK against HSE06": {"on_each_member's_sign": {"agree": 1, "disagree": 0, "too_close_to_tell": 1}, "on_each_pair's_order": {"agree": 1, "disagree": 0}, "mean_difference": -0.03, "mean_absolute_difference_as_percent_of_the_mean_size": 26.1, "mean_absolute_difference_in_changes_between_members_as_percent_of_their_mean_size": 0.0}, "r²SCAN against HSE06": {"on_each_member's_sign": {"agree": 1, "disagree": 0, "too_close_to_tell": 1}, "on_each_pair's_order": {"agree": 1, "disagree": 0}, "mean_difference": -0.005, "mean_absolute_difference_as_percent_of_the_mean_size": 4.3, "mean_absolute_difference_in_changes_between_members_as_percent_of_their_mean_size": 6.7}}}]}